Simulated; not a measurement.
{"formula": "Mg3Pt7", "space_group": "C2/m", "property": "relaxed structure and formation energy", "method": {"name": "r²SCAN", "program": "our DFT code", "known_error": "On alloys and other crystals with few anions or none in our tests, it missed measured formation enthalpies by 0.05 eV per atom and volumes by 1.5% on average. Its competing phases and elements may have used any of our builds. Put on one zero, their energies agreed within 0.13 meV per atom in nine of ten, but about one magnetic run in fifty ended in another state."}, "notes": ["A learned potential took the relaxation's first steps, and DFT finished it. No distortion of lower symmetry was looked for, except any that an order of spins or orbitals brings, so the crystal may be unstable against one.", "The values with spin–orbit coupling rest on a further run, with no atom moved. All the others leave it out. In our tests on six compounds, our DFT code and VASP differed by 0.01 eV per atom on average in the coupling's effect on the formation energy.", "The hull is built from a list of measured and predicted phases of these elements, in the same method. Most of those were relaxed by a learned potential and then loosely by DFT, which in a few left the potential's cell as it was.", "In our tests the cohesive energies of 22 transition metals missed by 0.4 eV per atom on average, and a compound carries its elements' errors in proportion.", "The states at the Fermi level are averaged over about 0.1 eV.", "A label such as Mg1 counts that element's sites, in the structure's order.", "The formation energy is relative to hcp Mg and fcc Pt.", "Our list of phases has no other structure of this formula, so none was compared."], "structure": {"cell": {"a": 14.296, "b": 3.956, "c": 5.543, "beta": 102.69}, "sites": [["Mg", "2a", 0, 0, 0], ["Mg", "4i", 0.194, 0, 0.6065], ["Pt", "2c", 0, 0, 0.5], ["Pt", "4i", 0.2017, 0, 0.1051], ["Pt", "4i", 0.3973, 0, 0.6976], ["Pt", "4i", 0.4, 0, 0.1971]], "relaxed_in": "r²SCAN", "before_relaxation": {"source": "a calculated one from the Alexandria database", "space_group": "C2/m", "cell": {"a": 14.405, "b": 3.988, "c": 5.593, "beta": 102.86}, "sites": [["Mg", "2a", 0, 0, 0], ["Mg", "4i", 0.194, 0, 0.6072], ["Pt", "2c", 0, 0, 0.5], ["Pt", "4i", 0.2017, 0, 0.1057], ["Pt", "4i", 0.3973, 0, 0.6978], ["Pt", "4i", 0.4002, 0, 0.197]]}}, "values": {"formation_energy_eV_per_atom": -0.665, "energy_above_hull_meV_per_atom": 17, "cohesive_energy_eV_per_atom": 5.15, "band_gap_eV": 0.0, "states_at_fermi_level_per_eV_per_atom": 0.61, "unenhanced_sommerfeld_coefficient_mJ_per_K2_per_mol_of_atoms": 1.43, "density_g_per_cm3": 15.62, "volume_Å3_per_atom": 15.29, "magnetic_order": "none", "formation_energy_with_spin_orbit_eV_per_atom": -0.635, "band_gap_with_spin_orbit_eV": 0.0, "states_at_fermi_level_with_spin_orbit_per_eV_per_atom": 0.61, "dimensions_of_bonding": 3, "is_polar": false, "nearest_neighbours_Å": {"Mg–Pt": 2.71}, "neighbours": {"Mg1": "12 Pt at 2.77 to 2.81 Å [cuboctahedron]", "Mg2": "10 Pt at 2.71 to 2.84 Å and 2 Mg at 2.95 Å [cuboctahedron]", "Pt1": "4 Mg (2 at 2.71 and 2 at 2.77 Å) and 8 Pt (4 at 2.78 and 4 at 2.82 Å) [cuboctahedron]", "Pt2": "5 Mg at 2.74 to 2.81 Å and 7 Pt (1 at 2.77, 4 at 2.79 and 2 at 2.81 Å) [cuboctahedron]", "Pt3": "5 Mg (2 at 2.74, 2 at 2.79 and 1 at 2.84 Å) and 7 Pt at 2.76 to 2.83 Å [cuboctahedron]", "Pt4": "4 Mg (2 at 2.75 and 2 at 2.80 Å) and 8 Pt at 2.76 to 2.83 Å [cuboctahedron]"}, "lowest_mixture_of_other_formulas": [{"formula": "MgPt3", "space_group": "Pm-3m", "share_of_atoms": 0.8, "formation_energy_eV_per_atom": -0.625, "structure_is_from": "the Materials Project"}, {"formula": "MgPt", "space_group": "P4/mmm", "share_of_atoms": 0.2, "formation_energy_eV_per_atom": -0.912, "structure_is_by_analogy": true}], "energy_above_that_mixture_meV_per_atom": 17}, "notes_on_the_results": {"notes": ["The relaxed crystal is itself among the listed phases, one from Alexandria.", "No lower state came from starting with parallel or opposed spins."]}, "run_times": {"relaxation_and_ground_state": ["The learned potential PET-MAD, first guess at the structure, which DFT may not use (10 atoms): 11 s on 4 vCPUs (Intel Xeon).", "Our DFT code, r²SCAN single point, 2 runs (10 atoms): 12 s (200 k-points, light settings) and 15 s (72 k-points, spin-polarised) on 4 vCPUs (AMD EPYC).", "Our DFT code, r²SCAN single point, 13 runs (10 atoms): from 6 s to 25 s (both of those: 200 k-points, spin-polarised, light settings) on 16 vCPUs, summing to 2.2 min.", "Our DFT code, r²SCAN relaxation, 2 runs (10 atoms): 15 s (240 k-points, 5 steps) and 16 s (648 k-points, 4 steps) on 16 vCPUs.", "Our DFT code, r²SCAN single point with band energies (10 atoms, 315 k-points, bands at 431 k-points): 15 s on 16 vCPUs (AMD EPYC).", "Our DFT code, r²SCAN single point with density of states (10 atoms, 120 k-points, 960-point k-mesh for the density of states): 10 s on 16 vCPUs (AMD EPYC).", "Our DFT code, r²SCAN+SOC single point with density of states (10 atoms, 120 k-points, 960-point k-mesh for the density of states): 38 s on 16 vCPUs (AMD EPYC).", "Together these used 63 vCPU-minutes."]}}